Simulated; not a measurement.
{"formula": "Sr2Pd3Ga", "space_group": "P6_3/mmc", "property": "orbital make-up of the electronic states", "method": {"name": "r²SCAN, with Löwdin's projections of the states", "program": "our DFT code", "known_error": "In our tests on 61 crystals, our DFT code and VASP agreed within 0.05 eV on a centre and 1 point on a share nine times in ten, but another choice of orbitals often changes a share by 10 to 60% of itself, and typically moves a centre by 0.1 eV, or by 0.3 for an early metal's d and 0.7 for a metal's p."}, "notes": ["Our DFT code projects the states on free atoms' orbitals, made orthogonal by Löwdin's method, and our own script averages over energy, so counts and shares are approximate.", "A shell's centre is the mean energy of the middle 80% of its filled states, over all its element's atoms, and its marks are the means around their 10% and 90% points. Its count includes its share of the bonds, so a formally empty shell has one too.", "Energies are from the Fermi level, and states are counted down to −12 eV, or −17 for Ga 4s and Ga 4p. A shell may have gaps between its marks, so its centre is a mean and needn't be a level. Weight in a distant band can pull a mark far out, and the centre too.", "Densities of states are of both spins, and are converged to about 5%, except beside narrow peaks and in dips. Those at the Fermi level are averaged over about 0.1 eV, so beside a steep edge they take in its tail.", "The rest of the states lies in shells that aren't named, such as most elements' outer s, or in no orbital, as between the atoms. Most metals' empty p shells aren't projected on, so their neighbours' counts and shares take in part of that weight.", "The empty d shell of Sr is projected on for the shares, and not for the counts.", "The d shell of Sr is wide enough to take in part of the neighbours' states, so its weight at the Fermi level can be too high."], "structure": {"cell": {"a": 5.755, "c": 8.583}, "sites": [["Sr", "4f", "1/3", "2/3", 0.0626], ["Pd", "6h", 0.8351, 0.6702, 0.25], ["Ga", "2a", 0, 0, 0]], "relaxed_in": "r²SCAN", "starting_structure": "a calculated one from the Alexandria database"}, "values": {"filled_shells": {"Pd 4d": {"electrons_per_atom": 9.5, "centre_eV": -3.03, "lower_mark_eV": -4.2, "upper_mark_eV": -1.9}, "Ga 4s": {"electrons_per_atom": 1.5, "centre_eV": -6.36, "lower_mark_eV": -7.8, "upper_mark_eV": -1.4}, "Ga 4p": {"electrons_per_atom": 2.4, "centre_eV": -2.75, "lower_mark_eV": -4.7, "upper_mark_eV": -0.3}}, "states_at_the_fermi_level_per_eV_per_atom": 0.52, "mean_states_per_eV_per_atom_in_ranges_from_the_fermi_level": {"−1.5 to 0 eV": 0.37, "−0.3 to 0 eV": 0.38, "0 to 0.3 eV": 0.61, "0 to 1.5 eV": 0.5}, "shares_at_the_fermi_level_percent": {"Sr 4d": 30, "Ga 4p": 28, "Pd 4d": 19, "Ga 4s": 2, "the rest": 21}, "states_at_the_fermi_level_per_eV_per_atom_of_its_element": {"Sr 4d": 0.47, "Pd 4d": 0.19, "Ga 4s": 0.062, "Ga 4p": 0.86}}, "ground_state": {"method": "r²SCAN", "program": "our DFT code", "energy_above_hull_meV_per_atom": 54, "magnetic_order": "none"}, "repeats": [{"of": "the analysis of the shells", "report": ["Our own script projected VASP's r²SCAN states of our DFT code's structure on free atoms' orbitals, made orthogonal by Löwdin's method, so counts and shares are approximate.", "Filled states per atom, of the shells that this analysis covers, with their centre, and in brackets their mean energies around the 10% and the 90% mark: Pd 4d, 9.5 electrons at −3.02 eV (−4.15 to −1.87); Ga 4s, 1.5 electrons at −6.35 eV (−7.76 to −1.36); Ga 4p, 2.4 electrons at −2.76 eV (−4.66 to −0.32).", "Energies are from the Fermi level, and states are counted down to −12 eV, or −17 for Ga 4s and Ga 4p. A shell may have gaps between its marks, and a little weight in a distant band can pull either one far out."]}, {"of": "the analysis of the Fermi level", "report": ["Our own script projected VASP's r²SCAN states of our DFT code's structure on free atoms' orbitals, made orthogonal by Löwdin's method, so counts and shares are approximate.", "States at the Fermi level, per eV and per atom of each element: Sr 4d 0.433, Pd 4d 0.179, Ga 4s 0.058 and Ga 4p 0.793. So the states there are 30% Sr 4d, 19% Pd 4d, 2% Ga 4s, 28% Ga 4p and 22% in other orbitals. The d shell of Sr is wide enough to take in part of its neighbours' states, so its share can be too high.", "All the states, of both spins, per eV and atom: 0.480 at the Fermi level. Below it they average 0.379 over 0.3 eV and 0.375 over 1.5 eV, and above it 0.610 and 0.495.", "Within 1.5 eV of the Fermi level, and averaged over about 0.1 eV, that density is highest (0.72) at +0.55 eV, and stays above half of that from −0.18 to +0.72 eV. It is lowest (0.29) at +0.80 eV."]}], "notes_on_the_results": {"notes": ["Within 1.5 eV of the Fermi level the density of states, per eV and atom and averaged over about 0.1 eV, is highest (0.72) at +0.55 eV. It stays above half of that from −0.18 to +0.72 eV. Within 1.5 eV of the Fermi level it is lowest (0.29) at +0.80 eV."]}, "run_times": {"this_property": ["Our DFT code, r²SCAN single point with density of states, 2 runs (12 atoms, 196 k-points, 1,352-point k-mesh for the density of states): 20 to 22 s each on 16 vCPUs (AMD EPYC).", "Of these, the runs added for the analysis of the shells (methods run: r²SCAN) used 5.9 vCPU-minutes.", "Of these, the runs added for the analysis of the Fermi level (methods run: r²SCAN) used 5.3 vCPU-minutes.", "A calculation may also rest on runs that weren't added for it."]}}